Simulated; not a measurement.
{"formula": "LaTiTe3", "space_group": "C2/m", "property": "orbital make-up of the electronic states", "method": {"name": "r²SCAN+rVV10, with Löwdin's projections of the states", "program": "our DFT code", "known_error": "In our tests on 61 crystals, our DFT code and VASP agreed within 0.05 eV on a centre and 1 point on a share nine times in ten, but another choice of orbitals often changes a share by 10 to 60% of itself, and typically moves a centre by 0.1 eV, or by 0.3 for an early metal's d and 0.7 for a metal's p."}, "notes": ["Our DFT code projects the states on free atoms' orbitals, made orthogonal by Löwdin's method, and our own script averages over energy, so counts and shares are approximate.", "A shell's centre is the mean energy of the middle 80% of its filled states, over all its element's atoms, and its marks are the means around their 10% and 90% points. Its count includes its share of the bonds, so a formally empty shell has one too.", "Energies are from the Fermi level, and states are counted down to −12 eV, or −17 for La 5d, Ti 3d, Te 5s and Te 5p. A shell may have gaps between its marks, so its centre is a mean and needn't be a level. Weight in a distant band can pull a mark far out, and the centre too.", "Densities of states are of both spins, and are converged to about 5%, except beside narrow peaks and in dips. Those at the Fermi level are averaged over about 0.1 eV, so beside a steep edge they take in its tail.", "The rest of the states lies in shells that aren't named, such as most elements' outer s, or in no orbital, as between the atoms. Most metals' empty p shells aren't projected on, so their neighbours' counts and shares take in part of that weight.", "The d shell of La is wide enough to take in part of the neighbours' states, so its weight in the filled states and at the Fermi level can be too high.", "The f shell of La is empty in the free atom, so its count is mixed in from other states, and its weight in the filled states and at the Fermi level depends much on the projection.", "These states are calculated without spin–orbit coupling, which would split Te 5p.", "The remaining notes are on the crystal's structure and ground state.", "r²SCAN+rVV10 can give a metal moments that are too large, or that the real one lacks, and can choose the wrong order."], "caution": "The crystal's structure or ground state is in some doubt; see the notes after the results.", "values": {"filled_shells": {"La 5d": {"electrons_per_atom": 2.0, "centre_eV": null, "lower_mark_eV": null, "upper_mark_eV": -1.0}, "La 4f": {"electrons_per_atom": 0.2, "centre_eV": -1.81, "lower_mark_eV": -4.8, "upper_mark_eV": -0.7}, "Ti 3d": {"electrons_per_atom": 2.8, "centre_eV": -1.84, "lower_mark_eV": -4.9, "upper_mark_eV": -0.2}, "Te 5s": {"electrons_per_atom": 1.7, "centre_eV": -11.0, "lower_mark_eV": -11.7, "upper_mark_eV": -9.5}, "Te 5p": {"electrons_per_atom": 4.5, "centre_eV": -2.63, "lower_mark_eV": -4.3, "upper_mark_eV": -1.1}}, "states_at_the_fermi_level_per_eV_per_atom": 0.23, "mean_states_per_eV_per_atom_in_ranges_from_the_fermi_level": {"−1.5 to 0 eV": 0.54, "−0.3 to 0 eV": 0.34, "0 to 0.3 eV": 0.17, "0 to 1.5 eV": 0.59}, "shares_at_the_fermi_level_percent": {"Ti 3d": 66, "Te 5p": 19, "La 5d": 11, "La 4f": 2, "the rest": 3}, "states_at_the_fermi_level_per_eV_per_atom_of_its_element": {"La 5d": 0.12, "La 4f": 0.02, "Ti 3d": 0.74, "Te 5s": 0.002, "Te 5p": 0.07}}, "structure": {"cell": {"a": 15.88, "b": 4.139, "c": 9.12, "beta": 91.12}, "sites": [["La", "4i", 0.1044, 0, 0.4009], ["Ti", "4i", 0.2975, 0, 0.126], ["Te", "4i", 0.1295, 0, 0.0339], ["Te", "4i", 0.2463, 0, 0.6706], ["Te", "4i", 0.4481, 0, 0.3216]], "relaxed_in": "r²SCAN+rVV10", "starting_structure": "a calculated one from the Alexandria database"}, "ground_state": {"method": "r²SCAN+rVV10", "program": "our DFT code", "energy_above_hull_meV_per_atom": 46, "magnetic_order": "ferromagnetic", "kind_of_order_is_decided_in_this_method": false}, "notes_on_the_results": {"notes": ["Part of La 5d lies far down, among the s bands, which pull its lower mark down to −9.3 eV, and can pull its centre too, which comes out at −2.98 eV, so neither is given as a value.", "Within 1.5 eV of the Fermi level the density of states, per eV and atom and averaged over about 0.1 eV, is highest (1.13) at the upper end of that range. Within 1.5 eV of the Fermi level it is lowest (0.15) at +0.30 eV.", "The remaining notes are on the crystal's structure and ground state.", "The magnetic order is undecided, since the lowest states are too close to rank with confidence."]}, "run_times": {"this_property": ["Our DFT code, r²SCAN+rVV10 single point with density of states (10 atoms, 324 k-points, 2,048-point k-mesh for the density of states, spin-polarised): 3.4 min on 16 vCPUs (AMD EPYC)."]}}